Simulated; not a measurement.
{"formula": "CdIn2Se4", "space_group": "I-4", "property": "spin–orbit splittings at the band edges", "method": {"name": "r²SCAN with spin–orbit coupling", "program": "dft", "known_error": "In our tests on 11 semiconductors with no atom heavier than tellurium, r²SCAN's split-off energies were typically 5% under the measured ones (in Carrier and Wei, arXiv:cond-mat/0403409), while its gaps are usually too narrow, and its spin splittings have had only one test against measurement (Sakano et al., arXiv:1205.3005)."}, "notes": ["The bands, and so the gap, were made self-consistent with spin–orbit coupling, with no atom moved.", "The remaining notes are on the crystal's structure and ground state.", "The gap in r²SCAN+rVV10 is typically 20 to 30% too narrow, by our tests."], "values": {"r²SCAN_gap_without_the_coupling_eV": 1.45, "r²SCAN_gap_with_the_coupling_eV": 1.32, "valence_top_at": "Γ", "conduction_bottom_at": "Γ", "valence_split_off_energy_eV": 0.36, "valence_spin_splitting_meV": 0, "valence_spin_splitting_coefficient_α_eV_Å": "under 0.05", "conduction_spin_splitting_meV": 0, "conduction_spin_splitting_coefficient_α_eV_Å": 0.06}, "measured": ["Measured: band gap 1.3 eV (β, indirect, absorption edge)."], "structure": {"cell": {"a": 5.881, "c": 11.56}, "sites": [["Cd", "2a", 0, 0, 0], ["In", "2b", 0, 0, 0.5], ["In", "2c", 0, 0.5, 0.25], ["Se", "8g", 0.2245, 0.2673, 0.6377]], "relaxed_in": "r²SCAN+rVV10", "starting_structure": "a calculated one from the Materials Project"}, "ground_state": {"method": "r²SCAN+rVV10", "program": "dft", "energy_above_hull_meV_per_atom": 0, "magnetic_order": "none"}, "notes_on_the_results": {"notes": ["Without the coupling, the valence edge at Γ has three levels within 113 meV. With it, the second pair of levels there lies 75 meV lower than the first, and the third 414 meV lower. That fits one threefold level which the crystal field has split, with a split-off energy of 364 meV, though the levels' orbitals weren't examined.", "Without the coupling, the conduction edge isn't a threefold level that lies clear of the other bands, so it gets no split-off energy.", "Spins at the valence edge: the band's two branches lie within 1 meV of each other. Near Γ they have no splitting that is linear in k, or one with a coefficient under 0.05 eV Å. The fit gives about 0.049, which is too small to be resolved here.", "Spins at the conduction edge: the band's two branches lie within 1 meV of each other. Near Γ they part by 2αk, with a linear coefficient α of 0.06 eV Å across [0 0 1] and next to nothing along it. The spins turn the opposite way to k as k goes round the point, in Dresselhaus's pattern. Their component along any one axis makes up at most 50% of their squared length, with each direction of k weighted by its splitting squared. Rashba's pattern makes up 0% of the spins' squared length, with the same weights."]}, "run_times": {"this_property": ["r²SCAN single point, 2 runs (7 atoms): 7 s (4×4×4 k-mesh) and 13 s (200 k-points) on 4 vCPUs (AMD EPYC).", "r²SCAN single point with band energies, 2 runs (7 atoms, 4×4×4 k-mesh): 6 s (bands at 3 k-points) and 15 s (bands at 62 k-points) on 4 vCPUs (AMD EPYC).", "r²SCAN+SOC single point with band energies (7 atoms, 4×4×4 k-mesh, with a search for the band edges over many further k-points): 20 s on 16 vCPUs (AMD EPYC).", "Together these used 8.1 vCPU-minutes."]}}